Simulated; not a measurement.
{"material": "amorphous SiO₂/largely crystalline HfO₂ with an oxide layer of Ge", "family": "dipole layers between amorphous silica and largely crystalline hafnia", "design": {"dopant": "Ge", "codopant": null, "share": 50}, "added_cations_1e14_per_cm2": {"Ge": 7.26}, "method": "Learned potentials made this structure. NEP89 quenched the two films, and PET-MAD relaxed them, and then, with every mass set to 25 u, melted the middle of the stack at 5000 K, held it at 3200 K for 4.5 ps, cooled it to 1400 K in 9 ps and then to 100 K, and relaxed it. r²SCAN at 500 eV (PAW, Γ point, dipole correction) then relaxed it for up to 12 steps, towards 0.12 eV/Å. Atoms tagged 0 stayed where the potentials put them, and those tagged 2 moved as one body. The undoped stacks' and crystalline oxides' values were calculated beforehand in the DFT code, with the same PAW files. A threshold shift is the vacuum step of a blank, which is the same stack with a layer of HfO₂, less this stack's.", "check_against_measurements": "This method missed its check: for six elements, differences between mean shifts were 0.32 V off, where 0.25 was allowed and predicting no change gives 0.44. That supports a large change's direction, and not its size. The other quantities are unchecked. No measured shift was compared for Ge.", "limits": "There is no silicon channel, gate metal or fixed charge, and the layer was put at the interface by hand. The potentials have no explicit long-range electrostatics. PET-MAD's energies favour large dipoles more than r²SCAN's do, so it probably exaggerates differences between layers. The slab's free faces can set its gap. The melt's height is fixed by an assumed volume for each oxide, which the added thickness mostly repeats.", "note": "This is one small glass. Its step scatters from glass to glass by 0.6 to 1.2 V, depending on the layer, so only the mean of many is a prediction. A state's shares are as the DFT code divides it among the atoms, and another division would give other shares.", "zero_of_the_shifts": "The blank only adds HfO₂ to HfO₂, which should shift nothing, yet its vacuum step lies 0.26 ± 0.05 V from that of the stack with no layer, for an unknown cause. So the zero of these shifts is unsure by about that much, and those from the blank were mostly more negative than the measured ones.", "threshold_shift_of_all_cells_V": {"mean": 0.011, "standard_error": 0.078, "cells": 122, "mean_from_the_stack_with_no_layer": 0.277}, "r2SCAN": {"vacuum_step_hafnia_less_silica_eV": -1.805, "slab_gap_eV": 3.833, "highest_filled_state_shares": {"O": 0.94, "Si": 0.0, "Hf": 0.05, "Ge": 0.0}, "lowest_empty_state_shares": {"O": 0.41, "Si": 0.0, "Hf": 0.56, "Ge": 0.02}, "threshold_shift_V": -0.053, "largest_force_left_eV_per_angstrom": 0.065, "dopants": {"Ge": {"effective_coordination_number": 4.02, "oxygen_bond_angstrom": 1.757, "share_of_its_oxygens_on_Si": 0.12, "share_of_its_oxygens_on_Hf": 0.64}}, "Si_O_Si_bridges": 46, "oxygens_on_one_Si": 4, "O_O_bonds": 0}, "structure_from_the_learned_potentials": {"cell_angstrom": [10.5, 10.5, 29.0], "elements": "O O Si O Si O O O O O Si Si O O O O O O O Si O O Si O O O O O Si O O O O Si O Si O Si O O Si O O O Si O O O Si O Si Si Si Si Si O O O O O O O O O Si Si Si Si O Si O Si Hf O O O Hf Hf O O O O O O Hf Hf O O O O O O O O O O O O O O O Hf Hf O O Hf Hf O O Hf Hf O O O Hf O O Hf Hf Hf O Hf O O O O O Hf O O Hf Hf O Hf O O O O Hf Hf O O Hf Hf O O Ge O O O O O Ge O Ge Ge O O Ge O O O O Ge Ge O O Ge", "tags": "000100110111100000111011001101010000010101100100101111111100111110000000112212212121222121111221222222112111122221221122112121122211211112121112111111111111111111111111", "positions_angstrom": [[3.497, 2.172, 6.103], [4.709, 10.22, 8.43], [0.591, 2.062, 8.465], [7.515, 2.596, 9.118], [2.102, 1.363, 6.113], [1.678, 7.81, 5.005], [0.766, 1.894, 10.032], [3.17, 2.846, 10.392], [9.574, 1.588, 8.121], [8.484, 0.459, 10.347], [6.95, 4.017, 9.566], [9.363, 5.159, 11.272], [5.549, 3.808, 10.327], [1.025, 2.388, 5.448], [9.637, 4.157, 6.196], [4.038, 8.484, 5.657], [7.383, 0.137, 8.072], [5.687, 0.768, 6.263], [4.629, 6.352, 10.452], [4.29, 3.41, 9.403], [10.212, 5.888, 10.073], [10.448, 8.305, 8.738], [4.369, 10.354, 10.022], [7.974, 4.686, 10.585], [1.365, 6.654, 7.386], [8.922, 6.267, 7.817], [8.267, 7.65, 10.022], [2.303, 7.308, 9.561], [2.509, 8.99, 5.763], [8.688, 9.109, 12.201], [2.26, 10.498, 5.238], [2.838, 0.291, 10.432], [4.19, 7.248, 8.034], [8.236, 1.189, 8.94], [9.948, 6.637, 5.47], [6.011, 10.142, 7.404], [7.526, 5.428, 5.776], [3.609, 6.343, 9.206], [5.747, 3.474, 6.178], [4.688, 8.92, 10.642], [4.978, 2.168, 6.718], [8.928, 6.406, 12.261], [10.097, 3.878, 11.95], [4.911, 2.234, 8.361], [9.001, 5.64, 6.325], [6.513, 7.514, 11.987], [5.216, 6.1, 6.138], [1.629, 1.094, 7.662], [0.075, 2.502, 12.748], [0.963, 3.523, 7.825], [4.957, 7.575, 11.44], [9.476, 7.025, 9.132], [5.594, 1.012, 12.424], [2.148, 1.712, 10.858], [8.108, 7.69, 11.649], [3.601, 4.763, 8.75], [2.985, 7.712, 18.135], [1.608, 2.039, 12.349], [6.573, 4.87, 8.231], [2.074, 9.091, 7.316], [7.136, 0.63, 12.68], [5.329, 0.907, 10.823], [9.663, 1.184, 12.5], [4.58, 10.427, 13.126], [8.513, 0.214, 11.934], [6.244, 4.941, 6.624], [4.938, 7.596, 6.666], [1.471, 7.997, 8.311], [6.199, 8.6, 6.938], [1.042, 6.544, 5.787], [1.518, 5.007, 5.503], [0.704, 3.779, 6.223], [9.54, 8.492, 19.977], [4.714, 5.456, 20.319], [6.417, 6.605, 22.18], [9.917, 4.082, 21.99], [6.568, 3.137, 20.067], [8.166, 5.49, 22.472], [8.162, 9.369, 23.926], [8.28, 10.243, 20.181], [6.416, 4.08, 21.988], [7.727, 0.592, 16.787], [2.916, 6.604, 22.181], [2.819, 0.978, 15.003], [4.666, 5.49, 22.472], [1.165, 0.242, 22.458], [8.169, 6.93, 23.992], [1.199, 0.581, 20.421], [9.915, 1.361, 22.172], [4.526, 0.101, 20.374], [9.68, 1.66, 18.457], [8.227, 2.375, 20.635], [9.589, 6.91, 18.324], [4.664, 9.37, 23.929], [4.666, 6.929, 23.995], [1.776, 2.856, 19.697], [6.413, 9.333, 21.976], [4.664, 4.116, 23.941], [9.916, 6.607, 22.17], [4.664, 1.674, 23.986], [9.916, 9.336, 21.974], [6.417, 8.079, 23.562], [6.941, 9.258, 16.242], [2.142, 10.351, 17.622], [2.916, 9.33, 21.975], [8.566, 4.97, 18.008], [6.245, 6.57, 19.392], [3.289, 4.64, 17.828], [6.91, 6.124, 17.635], [1.165, 5.49, 22.47], [9.916, 8.078, 23.557], [1.167, 4.116, 23.942], [1.165, 1.673, 23.988], [1.791, 5.772, 20.27], [2.916, 8.079, 23.563], [2.915, 1.357, 22.17], [0.845, 8.155, 16.268], [6.013, 1.983, 16.954], [9.916, 2.823, 23.57], [6.416, 2.822, 23.568], [3.853, 1.721, 17.732], [10.202, 2.578, 20.111], [8.164, 4.116, 23.944], [9.443, 9.473, 18.165], [2.914, 4.08, 21.987], [7.636, 7.806, 20.147], [1.198, 2.464, 16.821], [4.664, 0.241, 22.456], [1.161, 6.929, 23.992], [6.415, 1.357, 22.174], [6.183, 9.551, 19.862], [3.1, 4.326, 19.725], [8.165, 1.674, 23.99], [2.98, 1.217, 19.702], [4.463, 2.74, 20.08], [4.842, 8.013, 20.091], [0.998, 8.36, 20.055], [1.164, 9.368, 23.928], [5.185, 6.802, 14.248], [8.166, 0.244, 22.457], [1.856, 4.626, 15.269], [6.293, 8.801, 18.014], [2.749, 7.58, 20.115], [2.916, 2.823, 23.566], [10.46, 2.795, 14.312], [6.569, 1.038, 18.9], [0.464, 3.646, 15.728], [5.266, 2.491, 12.988], [5.394, 0.268, 15.87], [9.632, 4.516, 16.373], [4.051, 6.198, 15.674], [6.956, 3.43, 18.062], [2.487, 1.337, 16.666], [4.542, 3.397, 15.661], [2.377, 8.708, 16.891], [3.372, 4.699, 16.131], [8.585, 8.219, 15.828], [6.104, 5.09, 13.827], [9.789, 8.077, 17.026], [6.034, 8.46, 14.726], [9.921, 4.252, 19.226], [3.372, 8.82, 15.426], [7.519, 5.09, 20.05], [5.812, 3.479, 14.324], [8.381, 0.576, 18.474], [4.069, 7.368, 12.759], [6.95, 2.657, 15.312], [4.107, 10.28, 14.785]]}, "structure_after_r2SCAN": {"cell_angstrom": [10.5, 10.5, 29.0], "elements": "O O Si O Si O O O O O Si Si O O O O O O O Si O O Si O O O O O Si O O O O Si O Si O Si O O Si O O O Si O O O Si O Si Si Si Si Si O O O O O O O O O Si Si Si Si O Si O Si Hf O O O Hf Hf O O O O O O Hf Hf O O O O O O O O O O O O O O O Hf Hf O O Hf Hf O O Hf Hf O O O Hf O O Hf Hf Hf O Hf O O O O O Hf O O Hf Hf O Hf O O O O Hf Hf O O Hf Hf O O Ge O O O O O Ge O Ge Ge O O Ge O O O O Ge Ge O O Ge", "tags": "000100110111100000111011001101010000010101100100101111111100111110000000112212212121222121111221222222112111122221221122112121122211211112121112111111111111111111111111", "positions_angstrom": [[3.497, 2.172, 6.103], [4.709, 10.22, 8.43], [0.591, 2.062, 8.465], [7.5, 2.588, 9.108], [2.102, 1.363, 6.113], [1.678, 7.81, 5.005], [0.791, 1.903, 10.031], [3.191, 2.863, 10.379], [9.574, 1.588, 8.121], [8.546, 0.497, 10.354], [6.968, 4.018, 9.566], [9.397, 5.158, 11.287], [5.572, 3.818, 10.335], [1.025, 2.388, 5.448], [9.637, 4.157, 6.196], [4.038, 8.484, 5.657], [7.383, 0.137, 8.072], [5.687, 0.768, 6.263], [4.635, 6.402, 10.498], [4.314, 3.428, 9.402], [10.23, 5.89, 10.075], [10.448, 8.305, 8.738], [4.406, 10.377, 10.04], [8.025, 4.656, 10.577], [1.365, 6.654, 7.386], [8.922, 6.267, 7.817], [8.28, 7.648, 10.022], [2.31, 7.326, 9.564], [2.509, 8.99, 5.763], [8.776, 9.132, 12.178], [2.26, 10.498, 5.238], [2.874, 0.308, 10.441], [4.19, 7.248, 8.034], [8.236, 1.189, 8.94], [9.948, 6.637, 5.47], [6.011, 10.142, 7.404], [7.526, 5.428, 5.776], [3.629, 6.372, 9.238], [5.747, 3.474, 6.178], [4.728, 8.95, 10.679], [4.978, 2.168, 6.718], [8.952, 6.414, 12.258], [10.135, 3.901, 12.01], [4.911, 2.234, 8.361], [9.001, 5.64, 6.325], [6.571, 7.561, 12.014], [5.216, 6.1, 6.138], [1.629, 1.094, 7.662], [0.168, 2.536, 12.805], [0.963, 3.523, 7.825], [4.998, 7.614, 11.494], [9.486, 7.019, 9.13], [5.697, 1.035, 12.459], [2.177, 1.729, 10.85], [8.164, 7.717, 11.65], [3.632, 4.794, 8.777], [3.406, 7.795, 18.306], [1.679, 2.072, 12.348], [6.573, 4.87, 8.231], [2.074, 9.091, 7.316], [7.247, 0.678, 12.673], [5.356, 0.928, 10.867], [9.756, 1.209, 12.554], [4.779, 10.414, 13.227], [8.617, 0.247, 11.94], [6.244, 4.941, 6.624], [4.938, 7.596, 6.666], [1.471, 7.997, 8.311], [6.199, 8.6, 6.938], [1.042, 6.544, 5.787], [1.518, 5.007, 5.503], [0.704, 3.779, 6.223], [9.945, 8.587, 20.135], [5.085, 5.572, 20.473], [6.822, 6.69, 22.337], [10.322, 4.167, 22.148], [6.963, 3.213, 20.206], [8.572, 5.574, 22.63], [8.568, 9.454, 24.083], [8.683, 10.33, 20.33], [6.822, 4.165, 22.146], [8.063, 0.654, 16.911], [3.322, 6.689, 22.339], [3.149, 1.046, 15.152], [5.072, 5.575, 22.629], [1.57, 0.327, 22.615], [8.575, 7.015, 24.15], [1.611, 0.642, 20.578], [10.321, 1.446, 22.329], [4.927, 0.202, 20.533], [10.02, 1.764, 18.608], [8.615, 2.469, 20.82], [9.958, 7.002, 18.44], [5.069, 9.454, 24.087], [5.072, 7.014, 24.153], [2.164, 2.943, 19.868], [6.819, 9.418, 22.134], [5.07, 4.201, 24.099], [10.322, 6.692, 22.328], [5.07, 1.759, 24.144], [10.322, 9.421, 22.132], [6.823, 8.164, 23.72], [7.262, 9.309, 16.358], [2.537, 10.422, 17.792], [3.322, 9.415, 22.133], [8.94, 5.05, 18.144], [6.643, 6.674, 19.551], [3.606, 4.71, 17.947], [7.288, 6.21, 17.792], [1.571, 5.575, 22.628], [10.322, 8.162, 23.715], [1.572, 4.201, 24.1], [1.571, 1.758, 24.146], [2.193, 5.854, 20.436], [3.322, 8.164, 23.72], [3.321, 1.442, 22.328], [1.222, 8.239, 16.44], [6.37, 2.066, 17.063], [10.322, 2.908, 23.728], [6.821, 2.907, 23.726], [4.223, 1.802, 17.867], [10.574, 2.69, 20.245], [8.57, 4.2, 24.102], [9.854, 9.576, 18.318], [3.32, 4.165, 22.144], [8.059, 7.875, 20.317], [1.498, 2.479, 16.922], [5.07, 0.326, 22.614], [1.567, 7.014, 24.15], [6.821, 1.442, 22.332], [6.583, 9.655, 20.02], [3.486, 4.417, 19.858], [8.571, 1.759, 24.148], [3.372, 1.303, 19.862], [4.857, 2.843, 20.216], [5.251, 8.123, 20.255], [1.405, 8.423, 20.216], [1.57, 9.453, 24.086], [5.406, 6.855, 14.286], [8.571, 0.328, 22.614], [2.137, 4.637, 15.38], [6.725, 8.888, 18.179], [3.162, 7.664, 20.289], [3.321, 2.908, 23.724], [10.684, 2.838, 14.376], [6.958, 1.121, 19.054], [0.753, 3.639, 15.808], [5.403, 2.5, 13.081], [5.746, 0.326, 15.954], [9.948, 4.508, 16.504], [4.323, 6.245, 15.75], [7.338, 3.488, 18.173], [2.839, 1.406, 16.818], [4.81, 3.442, 15.782], [2.753, 8.777, 17.07], [3.651, 4.753, 16.244], [8.963, 8.37, 15.964], [6.256, 5.107, 13.856], [10.155, 8.193, 17.169], [6.36, 8.423, 14.876], [10.302, 4.362, 19.381], [3.733, 8.88, 15.6], [7.882, 5.155, 20.168], [6.006, 3.497, 14.393], [8.753, 0.639, 18.59], [4.189, 7.416, 12.861], [7.205, 2.721, 15.364], [4.414, 10.341, 14.917]]}, "run_times": ["melt and quench of 2 cells with the learned potential PET-MAD, 64 runs (168 atoms): 2,081 to 5,471 s each on 4 vCPUs (AMD EPYC, Intel Xeon).", "r²SCAN relaxation, 127 runs (168 atoms): 105 to 749 s each on 16 vCPUs (AMD EPYC, Intel Xeon).", "HSE06 single point, 4 runs (168 atoms): 431 to 1,491 s each on 16 vCPUs (AMD EPYC, Intel Xeon)."]}